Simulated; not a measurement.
{"formula": "Na3PuI6", "space_group": "C2", "property": "effective masses", "method": {"name": "r²SCAN+rVV10 without spin–orbit coupling or phonons, as the bare bands' conductivity masses, averaged over each edge's carriers at 300 K", "program": "The DFT code and BoltzTraP2 26.3.1"}, "notes": ["A carrier's mass is the harmonic mean over directions.", "The distance to the next band is the least at one k-point, among the states within 0.1 eV of the edge.", "The masses are averaged over magnetic domains.", "The moments are held in their order, which a real crystal may have lost at 300 K. Another order, even of nearly the same energy, can halve or double a heavy mass.", "Values are capped at 50 mₑ. A heavier mass is only rough, and the interpolation's noise can make it far too light.", "In reality an actinide's 5f bands are much changed by spin–orbit coupling and by correlation, which are left out, so the figures for any edge that is made of them are only a rough guide.", "The remaining notes are on the crystal's structure and ground state.", "A partly filled 5f shell has several states in r²SCAN, and a calculation can end in one that is up to 0.1 eV per atom above the lowest, with another gap and another ranking of the magnetic orders.", "r²SCAN puts the filled 5f levels of plutonium too high and the empty ones too low, so the real gap may be much wider than r²SCAN's, as it was by 1.5 to 2 eV in our tests of three dioxides.", "With spin–orbit coupling a gap in r²SCAN+rVV10 is usually too narrow, so it needn't be nearer the real one than the gap without.", "r²SCAN+rVV10 can choose the wrong magnetic order, or give one to a crystal that really has none."], "caution": "Some of these results are doubtful; see the notes after them.", "values": {"electron_mass_mₑ": "over 50", "electron_masses_by_direction_mₑ": {"at 4° from c": "over 50", "at 4° from the normal to the bc plane": "over 50", "along b": "over 50"}, "electron_density_of_states_mass_mₑ": 23, "effective_density_of_conduction_states_at_300_K_per_cm3": 2.8e+21, "distance_to_the_next_conduction_band_of_its_spin_eV": 0.01, "hole_mass_mₑ": "over 50", "hole_masses_by_direction_mₑ": {"at 11° from c": "over 50", "along b": "over 50", "at 11° from the normal to the bc plane": "over 50"}, "hole_density_of_states_mass_mₑ": 21, "effective_density_of_valence_states_at_300_K_per_cm3": 2.5e+21, "distance_to_the_next_valence_band_of_its_spin_eV": 0.21}, "structure": {"cell": {"a": 7.793, "b": 13.475, "c": 7.722, "beta": 109.94}, "sites": [["Na", "2a", 0, 0, 0], ["Na", "2a", 0, 0.3352, 0], ["Na", "2b", 0, 0.8363, 0.5], ["Pu", "2a", 0, 0.667, 0], ["I", "4c", 0.2466, 0.8298, 0.2502], ["I", "4c", 0.2426, 0.6679, 0.7545], ["I", "4c", 0.2472, 0.5049, 0.2492]], "relaxed_in": "r²SCAN+rVV10", "starting_structure": "a calculated one, made by putting other elements into a structure from the Materials Project or the Crystallography Open Database and relaxing it with the learned potential PET-OMat"}, "ground_state": {"method": "r²SCAN+rVV10", "program": "dft", "energy_above_hull_meV_per_atom": 9, "magnetic_order": "antiferromagnetic"}, "notes_on_the_results": {"notes": ["Electrons: 120 mₑ at 4° from c, 340 at 4° from the normal to the bc plane and 350 along b, with a harmonic mean of 210. Their density-of-states mass, with all bands and valleys, is 23.1 mₑ. At the edge's own wavevector, the next band of its spin lies 0.03 eV higher. Among the states within 0.1 eV of the edge, that vertical distance falls to about 0.01 eV.", "Holes: 21000 mₑ at 11° from c, 53000 along b and 70000 at 11° from the normal to the bc plane, with a harmonic mean of 37000. Their density-of-states mass, with all bands and valleys, is 21.5 mₑ. At the edge's own wavevector, the next band of its spin lies 0.23 eV lower. Among the states within 0.1 eV of the edge, that vertical distance falls to about 0.21 eV.", "HSE06 puts a band edge in another valley, so the masses may differ from these.", "The gap of these bands, 1.08 eV, is well under HSE06's, 2.96, so their edges may be other states than the real ones, or have other shapes.", "The magnetic cell is twice as large as the crystal's primitive cell. That folds the bands, so the next band can be the same one, brought from another wavevector.", "The remaining notes are on the crystal's structure and ground state.", "The ground state's moments on plutonium are the spins alone, without the orbital moments that spin–orbit coupling brings. The real moments on plutonium, and their order, may be quite different, or they may vanish.", "The ground state's band edges weren't searched for again with spin–orbit coupling, so its gap with that may be too wide."], "on_the_method": {"known_error": "We have no test on magnets or on bands as narrow as its electrons' and holes', whose masses depend strongly on the functional, and whose real carriers often hop as small polarons."}}, "run_times": {"this_property": ["r²SCAN+rVV10 single point with band energies, 5 runs (20 atoms, 90 k-points, spin-polarised): from 18 min (bands at 1 k-point) to 35 min (bands at 320 k-points) on 32 vCPUs (Intel Xeon), summing to 2.2 h.", "BoltzTraP2, band interpolation and Boltzmann transport (20 atoms, 12 bands, 42 irreducible k-points): 4 s on 4 vCPUs (AMD EPYC).", "Together these used 71 vCPU-hours."]}}